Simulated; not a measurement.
{"formula": "C18H13N3", "space_group": "P-1", "property": "relaxed structure and formation energy", "method": {"name": "r²SCAN+rVV10", "program": "dft", "known_error": "On molecular and organic crystals with hydrogen in our tests, none with a Hubbard U, it put 14 formation energies 0.1 eV per atom below their measured enthalpies, and made volumes 5% too small, on average. Its competing phases and elements may have used any of our builds. Put on one zero, their energies agreed within 0.13 meV per atom in nine of ten, but about one magnetic run in fifty ended in another state."}, "notes": ["DFT took every step of the relaxation. No distortion of lower symmetry was looked for, except any that an order of spins or orbitals brings, so the crystal may be unstable against one.", "The hull is built from a list of measured and predicted phases of these elements, in the same method. Most of those were relaxed by a learned potential and then loosely by DFT, which in a few left the potential's cell as it was.", "The formation energy leaves out zero-point energy, which matters with so much hydrogen.", "The cohesive energy is relative to free atoms, and not to free molecules.", "An organic compound can lie far above the hull and still keep, since its bonds change only over high barriers.", "The groups are judged by their atoms' distances, and leave out bonds to metals.", "A label such as C1 counts that element's sites, in the structure's order.", "The formation energy is relative to graphite, H₂ molecules and N₂ molecules.", "Our list of phases has no other structure of this formula, so none was compared.", "In a crystal of molecules, the gap in r²SCAN+rVV10 was typically 35 to 45% narrower than by G₀W₀ in our tests."], "values": {"formation_energy_eV_per_atom": 0.046, "energy_above_hull_meV_per_atom": 213, "cohesive_energy_eV_per_atom": 5.35, "band_gap_eV": 2.0, "gap_is_direct": false, "least_direct_gap_eV": 2.02, "density_g_per_cm3": 1.39, "volume_Å3_per_atom": 9.51, "magnetic_order": "none", "covalent_groups_of_non_metals_per_formula_unit": {"C18H13N3": 1}, "dimensions_of_bonding": 0, "is_polar": false, "nearest_neighbours_Å": {"C–H": 1.08, "C–N": 1.28, "C–C": 1.38}, "neighbours": {"C1, C3, C7, C10, C13, C14, C16 and C18": "1 H at 1.08 to 1.09 Å and 2 C at 1.38 to 1.40 Å (C–C–C 117 to 121°)", "C2 and C11": "1 H at 1.09 Å, 1 N at 1.34 Å and 1 C at 1.39 Å (N–C–C 124 to 125°)", "C4, C6, C8 and C12": "1 N at 1.28 to 1.40 Å and 2 C at 1.40 to 1.48 Å", "C5, C9 and C15": "3 C at 1.38 to 1.50 Å", "C17": "3 H (2 at 1.09 and 1 at 1.10 Å) and 1 C at 1.50 Å", "H1, H2, H3, H4, H5, H6, H7, H8, H9, H10, H11, H12 and H13": "1 C at 1.08 to 1.10 Å", "N1, N2 and N3": "2 C at 1.28 to 1.40 Å (115 to 122° apart)"}, "lowest_mixture_of_other_formulas": [{"formula": "C", "share_of_atoms": 0.5}, {"formula": "NH3", "space_group": "P2_13", "share_of_atoms": 0.353, "formation_energy_eV_per_atom": -0.365, "structure_is_from": "the Materials Project"}, {"formula": "CH4", "space_group": "I-43m", "share_of_atoms": 0.147, "formation_energy_eV_per_atom": -0.258, "structure_is_from": "the Materials Project"}], "energy_above_that_mixture_meV_per_atom": 213}, "structure": {"cell": {"a": 7.206, "b": 8.537, "c": 10.785, "alpha": 77.09, "beta": 89.44, "gamma": 89.04}, "sites": [["C", "2i", 0.0134, 0.4325, 0.1791], ["C", "2i", 0.0218, 0.2887, 0.1381], ["C", "2i", 0.0687, 0.5644, 0.7039], ["C", "2i", 0.1176, 0.8471, 0.6834], ["C", "2i", 0.1363, 0.7085, 0.6343], ["C", "2i", 0.1925, 0.9832, 0.5888], ["C", "2i", 0.1968, 0.796, 0.2232], ["C", "2i", 0.2183, 0.7519, 0.5055], ["C", "2i", 0.2506, 0.9274, 0.4807], ["C", "2i", 0.2484, 0.8319, 0.0959], ["C", "2i", 0.2791, 0.2373, 0.5027], ["C", "2i", 0.3055, 0.6895, 0.3122], ["C", "2i", 0.3326, 0.0358, 0.3811], ["C", "2i", 0.346, 0.1938, 0.3935], ["C", "2i", 0.4073, 0.7632, 0.0533], ["C", "2i", 0.4612, 0.6154, 0.2701], ["C", "2i", 0.4621, 0.8035, 0.9156], ["C", "2i", 0.488, 0.3458, 0.8573], ["H", "2i", 0.0738, 0.5398, 0.1209], ["H", "2i", 0.084, 0.286, 0.0464], ["H", "2i", 0.076, 0.455, 0.6685], ["H", "2i", 0.0724, 0.8498, 0.2542], ["H", "2i", 0.1642, 0.9158, 0.0277], ["H", "2i", 0.2842, 0.3621, 0.5098], ["H", "2i", 0.3829, 1.0003, 0.2966], ["H", "2i", 0.3638, 0.4008, 0.888], ["H", "2i", 0.4169, 0.7103, 0.8677], ["H", "2i", 0.4053, 0.2848, 0.3178], ["H", "2i", 0.3875, 0.1877, 0.0958], ["H", "2i", 0.4557, 0.468, 0.6609], ["H", "2i", 0.3984, 0.9169, 0.8664], ["N", "2i", 0.0419, 0.8518, 0.7952], ["N", "2i", 0.2042, 0.1335, 0.6019], ["N", "2i", 0.2534, 0.6465, 0.4402]], "relaxed_in": "r²SCAN+rVV10", "before_relaxation": {"source": "a measured one from the Crystallography Open Database", "space_group": "P-1", "cell": {"a": 7.597, "b": 8.61, "c": 10.998, "alpha": 77.11, "beta": 87.48, "gamma": 85.79}, "sites": [["C", "2i", 0.0114, 0.4213, 0.1839], ["C", "2i", 0.0163, 0.2817, 0.1427], ["C", "2i", 0.0636, 0.5704, 0.7006], ["C", "2i", 0.1171, 0.8453, 0.6815], ["C", "2i", 0.1309, 0.7083, 0.6327], ["C", "2i", 0.1915, 0.9773, 0.5886], ["C", "2i", 0.1982, 0.7842, 0.2241], ["C", "2i", 0.2133, 0.7479, 0.5049], ["C", "2i", 0.2482, 0.9197, 0.4817], ["C", "2i", 0.255, 0.8164, 0.1007], ["C", "2i", 0.2764, 0.2237, 0.5048], ["C", "2i", 0.3013, 0.6842, 0.3134], ["C", "2i", 0.3288, 0.0243, 0.3844], ["C", "2i", 0.3424, 0.1781, 0.397], ["C", "2i", 0.4145, 0.7501, 0.0622], ["C", "2i", 0.4589, 0.6123, 0.2764], ["C", "2i", 0.478, 0.7866, 0.9283], ["C", "2i", 0.4863, 0.3531, 0.8469], ["H", "2i", 0.059, 0.5111, 0.1338], ["H", "2i", 0.067, 0.282, 0.0641], ["H", "2i", 0.0683, 0.4772, 0.6708], ["H", "2i", 0.0906, 0.8297, 0.2472], ["H", "2i", 0.1848, 0.8844, 0.0417], ["H", "2i", 0.2843, 0.3295, 0.5093], ["H", "2i", 0.3721, 0.9914, 0.3132], ["H", "2i", 0.3797, 0.4002, 0.8701], ["H", "2i", 0.3937, 0.7543, 0.8777], ["H", "2i", 0.3956, 0.2515, 0.3337], ["H", "2i", 0.4102, 0.2705, 0.0794], ["H", "2i", 0.4732, 0.459, 0.665], ["H", "2i", 0.4909, 0.8992, 0.9008], ["N", "2i", 0.0465, 0.8546, 0.7929], ["N", "2i", 0.203, 0.1266, 0.6016], ["N", "2i", 0.2423, 0.6421, 0.4402]]}}, "measured": ["Measured at an unlisted temperature: a = 7.597 Å, b = 8.610 Å, c = 10.998 Å, α = 77.11°, β = 87.48° and γ = 85.79° (Cang et al., Acta Crystallographica E, 2009; COD 2220438). The relaxed volume is 7.5% smaller. In the measured cell, the relaxed fractional coordinates put every atom but H within 0.22 Å of its measured place, and every H within 0.81 Å. A measured place of H is often rough, above all where it was found with X-rays, which hardly see H and put it too near the atom that it is bonded to."], "notes_on_the_results": {"notes": ["Its volume ends 8% smaller than in the measured structure from which it began. The calculation leaves out thermal and zero-point expansion.", "The strongest bonds, judged by their lengths, form separate C₁₈H₁₃N₃ groups, and the shortest contact between those is H–H at 2.35 Å. Between atoms other than H it is C–C at 3.27 Å.", "Started from a learned potential's guess instead, DFT ends with 18 of the 68 atoms over 0.15 Å from the places that are given, by up to 1.60 Å for H. That is 20 meV higher for all 68 atoms together.", "No moments survive from a start with parallel spins.", "The band gap is indirect, from the zone-boundary point k = (0, 0.5, 0) to a point near k = (−0.21, 0.47, 0.25). At their nearest, the two edges' k-points lie 0.24 Å⁻¹ apart. The least direct gap lies at a point near k = (0.22, 0.47, −0.09). Here k is in the reciprocal axes of the conventional cell."]}, "run_times": {"relaxation_and_ground_state": ["The learned potential PET-MAD, first guess at the structure, which DFT may not use (68 atoms): 46 s on 4 vCPUs (Intel Xeon).", "r²SCAN+rVV10 single point, 2 runs (68 atoms, 18 k-points, spin-polarised): 20 s each on 16 vCPUs.", "r²SCAN+rVV10 relaxation, 7 runs (68 atoms): from 6 s (12 k-points, 2 steps) to 45 s (18 k-points, 17 steps) on 16 vCPUs, summing to 3.0 min.", "r²SCAN+rVV10 single point with band energies, 3 runs (68 atoms, 18 k-points): from 22 s (bands at 46 k-points) to 26 s (bands at 95 k-points) on 16 vCPUs, summing to 71 s.", "Together these used 81 vCPU-minutes."]}}